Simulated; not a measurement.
{"formula": "RbTlO2", "space_group": "R-3m", "property": "lattice thermal conductivity", "of": {"temperature_K": 600}, "method": {"name": "the phonons' Boltzmann equation with three-phonon, four-phonon and isotope scattering, and wave-like tunnelling between branches, on forces from r²SCAN", "program": "The DFT code, phono3py 4.13 and FourPhonon 1.3, with our own scripts for the force constants", "known_error": "In our tests near 300 K, some in PBEsol, crystals that were too anharmonic for this method or had imaginary modes came out at 0.3 to 4 times the measured value."}, "notes": ["The crystal is taken as perfectly ordered, and any mixing of its elements on one kind of site, as in a solid solution, would usually lower the conductivity, and greatly if their masses differ widely.", "Wavevectors q are in the reciprocal axes of the conventional cell.", "The vibrations are calculated without spin–orbit coupling, which can shift them with such heavy atoms.", "The remaining notes are on the crystal's structure and ground state.", "The gap in r²SCAN is typically 20 to 30% too narrow, by our tests."], "caution": "Some of these results are doubtful; see the notes after them.", "values": {"conductivity_W_per_m_K": null}, "structure": {"cell": {"a": 3.484, "c": 19.192}, "sites": [["Rb", "3a", 0, 0, 0], ["Tl", "3b", 0, 0, 0.5], ["O", "6c", 0, 0, 0.2281]], "relaxed_in": "r²SCAN", "starting_structure": "a calculated one from the Materials Project"}, "ground_state": {"method": "r²SCAN", "program": "dft", "energy_above_hull_meV_per_atom": 0, "magnetic_order": "none"}, "notes_on_the_results": {"notes": ["The conductivity isn't settled, since in displacements as large as thermal motion's at 600 K the cubic forces are 33.5% of the harmonic ones, and we trust force constants of the lattice at rest only up to 30%. The fitted force constants give no imaginary phonon.", "Its phonons' widths are on average 10.2% of their frequencies, where we trust this perturbation theory only up to 8%. The solution itself came to 1.98 W/(m K), as a mean over directions. That and the figures below may be far off, and count as no values. In our tests, crystals that were too anharmonic mostly came out at 0.4 to 0.9 times their measured conductivities, but CuI at 4 times. The force constants were fitted to the forces in 108 randomly displaced supercells, with Born charges found by perturbation theory with r²SCAN.", "By direction, the solution came to 2.20 W/(m K) in the plane of a and b, and 1.53 along c.", "The heat capacity is 2.39 MJ/(m³ K). In displacements as large as classical thermal motion's, the cubic forces are 33% of the harmonic ones. The strongest bonds set that figure, which says little of a loosely held atom. Over all the modes, most of which carry little heat, the phonons' widths are on average 10.2% of their frequencies. Four-phonon collisions make 17% of the scattering of those that carry the heat.", "Half of the heat is carried by phonons below 67 cm⁻¹, and nine tenths below 147, in a spectrum that reaches 434 and whose widest gap runs from 164 to 204. Half is carried by free paths of over 4.3 nm, in modes that hold 3.9% of the heat capacity. Half is carried by phonons that are faster than 2.0 km/s, and half by those that live longer than 2.2 ps. These medians follow whichever modes still carry the heat, so more scattering can raise them.", "By frequency, in steps of 50 cm⁻¹ from zero, the shares of the heat are 37, 41, 12, 0, 4 and 3%, with 3% above 300. By branch, counted from the lowest at each wavevector, the first 6 carry 14, 28, 23, 14, 8 and 3%, and the other 6 together 9%.", "These are the 8 modes with the largest shares of the heat on this mesh of 3,969 wavevectors, each with its number of equivalent wavevectors, its frequency, speed and lifetime, and their joint share: branch 3 at q = (1/21, 0, 0), ×6, 21 cm⁻¹, 4.1 km/s, 17 ps, 2.6%; branch 3 at q = (0, 0, 1/3), ×2, 24 cm⁻¹, 4.1 km/s, 35 ps, 2.4%; branch 3 at q = (0, 1/21, 1/3), ×6, 31 cm⁻¹, 3.8 km/s, 15 ps, 2.0%; branch 2 at q = (0, 1/21, 1/3), ×6, 18 cm⁻¹, 2.3 km/s, 33 ps, 1.6%; branch 1 at q = (1/21, 0, 1/3), ×6, 16 cm⁻¹, 2.0 km/s, 32 ps, 1.1%; branch 2 at q = (1/21, 0, 1/3), ×6, 18 cm⁻¹, 2.3 km/s, 20 ps, 1.0%; branch 3 at q = (1/21, 1/21, 1/3), ×12, 42 cm⁻¹, 3.7 km/s, 4.9 ps, 1.0%; branch 2 at q = (1/21, 1/21, 1/3), ×12, 23 cm⁻¹, 2.2 km/s, 14 ps, 1.0%. The modes nearest Γ also stand for the longer waves that the mesh misses, so their shares, and those of the lowest frequencies, depend on the mesh. The four-phonon rates are sampled at random, so the lifetime and share of a mode that is scattered mostly that way can be far off.", "It would be 19% higher without four-phonon scattering, the same with one isotope of each element, and 2% lower by relaxation times, which treat every collision as resisting the flow. Tunnelling between modes gives 15% of it, or 0.30 W/(m K), which is left out of the shares of the heat above. Our own correction for the longest sound waves, which phono3py's mesh samples poorly, gives 5% of the conductivity. In grains of 100 nm, whose walls scatter every phonon, it is 1.78 W/(m K), or 90% as much. Of the heat in those grains, tunnelling aside, half is carried below 74 cm⁻¹ and nine tenths below 225, and the lowest three branches carry 61%. With the bulk crystal's tunnelling, the conductivity within such a grain is 2.04 W/(m K) along a, 2.04 along b and 1.27 along c. Tunnelling isn't calculated again for the mean values without four-phonon scattering, with one isotope of each element and in grains, but is held at 0.30 W/(m K).", "By the fitted force constants, the lowest optical mode at Γ is 72 cm⁻¹, moving the atoms mostly perpendicular to c, with 72% of its kinetic energy on Rb and 28% on Tl; and the lowest mode of the waves that double the cell, at q = (0, 0, 3/2), is 40 cm⁻¹, moving the atoms mostly perpendicular to c, with 91% of its kinetic energy on Tl.", "At 600 K its phonons are strongly damped. Heat then also shifts their frequencies, which is left out, and can change the value by a third or more.", "A separate calculation of its harmonic spectrum, by frozen waves, found no imaginary mode at its own wavevectors."]}, "run_times": {"this_property": ["Drawing of randomly displaced supercells: 1 s on 4 vCPUs (AMD EPYC).", "r²SCAN single point, 14 runs (32 atoms): from 6 s to 18 s (both of those: 18 k-points) on 16 vCPUs, summing to 2.8 min.", "r²SCAN single point, 98 runs: from 8 s (16 atoms, 3×3×3 k-mesh) to 29 s (32 atoms, 15 k-points) on 4 vCPUs (AMD EPYC), summing to 24 min.", "r²SCAN DFPT permittivity and Born charges with their ground state (4 atoms, 432 k-points, further k-points of its own for the field's response): 40 s on 4 vCPUs (AMD EPYC).", "phono3py and FourPhonon, phonon Boltzmann transport with three-phonon scattering and randomly sampled four-phonon processes, after a fit of force constants to given forces (4 atoms, 3,969 three-phonon q-points): 4.0 min on 16 vCPUs (AMD EPYC).", "Together these used 3.5 vCPU-hours."]}}